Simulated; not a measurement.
{"formula": "ErO(OH)", "space_group": "P2_1/m", "property": "infrared spectrum", "method": {"name": "r²SCAN, from the harmonic vibrations at Γ and the Born charges", "program": "our DFT code", "known_error": "In our tests of r²SCAN on 200 measured infrared and Raman lines of 41 crystals, half of the frequencies were within 1.6% and nine in ten within 7%, soft ones worst, but no intensity was compared with a measurement; none of those tests used our PAW files with 4f in the core."}, "notes": ["By symmetry, the optical modes are 8Ag + 4Bg, seen in Raman spectra alone; and 3Au + 6Bu, seen in infrared spectra alone.", "Only a few kinds of bond are examined in naming a mode's motion, so it may also stretch others.", "The lines are at their harmonic, transverse frequencies. Stability away from Γ wasn't calculated. Intensities are areas, averaged over directions and for a mole of the formula as it's written. A relative one has the largest as 100, and is null where symmetry forbids the line. Brackets give the direction of the field that is absorbed. Only the main shares of the kinetic energy are given.", "Harmonic stretches of bonds to H lie several per cent above the real ones.", "The remaining notes are on the crystal's structure and ground state.", "Er is calculated as trivalent, with its 4f electrons held in the core, so their moment and levels are left out. Its PAW file is pslibrary's, regenerated with an added f projector that was set by agreement with VASP.", "The gap in r²SCAN is usually too narrow, but the 4f levels that are left out, above all Pr's and Tb's, can really lie inside a wide gap, and make the real one narrower still."], "caution": "Some of these results are doubtful; see the notes after them.", "structure": {"cell": {"a": 4.26, "b": 3.579, "c": 5.88, "beta": 109.17}, "sites": [["Er", "2e", 0.1671, 0.25, 0.3112], ["O", "2e", 0.7332, 0.25, 0.4478], ["O", "2e", 0.7504, 0.25, 0.9378], ["H", "2e", 0.5176, 0.25, 0.9195]], "relaxed_in": "r²SCAN", "starting_structure": "a calculated one from the Materials Project"}, "values": {"infrared_active_lines": 9, "strongest_line_cm-1": 122, "its_intensity_km_per_mol": 579, "total_intensity_km_per_mol": 2311, "highest_polar_longitudinal_frequency_cm-1": 3816, "lines": [{"frequency_cm-1": 122, "symmetry": "Au (∥ b)", "relative_intensity": 100, "raman_active": false, "kinetic_energy": "H 69%, O 29%", "motion": "turns OH groups"}, {"frequency_cm-1": 127, "symmetry": "Bg", "relative_intensity": null, "raman_active": true, "kinetic_energy": "Er 99%"}, {"frequency_cm-1": 141, "symmetry": "Ag", "relative_intensity": null, "raman_active": true, "kinetic_energy": "Er 98%"}, {"frequency_cm-1": 200, "symmetry": "Ag", "relative_intensity": null, "raman_active": true, "kinetic_energy": "Er 99%"}, {"frequency_cm-1": 234, "symmetry": "Au (∥ b)", "relative_intensity": 2, "raman_active": false, "kinetic_energy": "O 64%, H 28%", "motion": "shifts OH groups"}, {"frequency_cm-1": 267, "symmetry": "Ag", "relative_intensity": null, "raman_active": true, "kinetic_energy": "O 93%", "motion": "shifts OH groups"}, {"frequency_cm-1": 279, "symmetry": "Bu (⊥ b)", "relative_intensity": 15, "raman_active": false, "kinetic_energy": "O 87%", "motion": "shifts OH groups"}, {"frequency_cm-1": 283, "symmetry": "Bg", "relative_intensity": null, "raman_active": true, "kinetic_energy": "O 99%", "motion": "shifts OH groups"}, {"frequency_cm-1": 315, "symmetry": "Bu (⊥ b)", "relative_intensity": 68, "raman_active": false, "kinetic_energy": "O 82%, Er 15%", "motion": "shifts OH groups"}, {"frequency_cm-1": 347, "symmetry": "Bu (⊥ b)", "relative_intensity": 96, "raman_active": false, "kinetic_energy": "O 90%", "motion": "stretches Er–O"}, {"frequency_cm-1": 354, "symmetry": "Au (∥ b)", "relative_intensity": 48, "raman_active": false, "kinetic_energy": "O 91%", "motion": "stretches Er–O"}, {"frequency_cm-1": 406, "symmetry": "Ag", "relative_intensity": null, "raman_active": true, "kinetic_energy": "O 95%", "motion": "shifts OH groups"}, {"frequency_cm-1": 442, "symmetry": "Ag", "relative_intensity": null, "raman_active": true, "kinetic_energy": "O 96%", "motion": "shifts OH groups"}, {"frequency_cm-1": 465, "symmetry": "Bg", "relative_intensity": null, "raman_active": true, "kinetic_energy": "O 99%", "motion": "stretches Er–O"}, {"frequency_cm-1": 474, "symmetry": "Bu (⊥ b)", "relative_intensity": 25, "raman_active": false, "kinetic_energy": "O 75%, H 24%"}, {"frequency_cm-1": 520, "symmetry": "Ag", "relative_intensity": null, "raman_active": true, "kinetic_energy": "O 99%", "motion": "stretches Er–O"}, {"frequency_cm-1": 661, "symmetry": "Ag", "relative_intensity": null, "raman_active": true, "kinetic_energy": "H 89%", "motion": "turns OH groups"}, {"frequency_cm-1": 672, "symmetry": "Bu (⊥ b)", "relative_intensity": 23, "raman_active": false, "kinetic_energy": "H 72%, O 28%", "motion": "turns OH groups"}, {"frequency_cm-1": 821, "symmetry": "Bg", "relative_intensity": null, "raman_active": true, "kinetic_energy": "H 99%", "motion": "turns OH groups"}, {"frequency_cm-1": 3795, "symmetry": "Ag", "relative_intensity": null, "raman_active": true, "kinetic_energy": "H 94%", "motion": "stretches O–H"}, {"frequency_cm-1": 3810, "symmetry": "Bu (⊥ b)", "relative_intensity": 22, "raman_active": false, "kinetic_energy": "H 94%", "motion": "stretches O–H"}]}, "ground_state": {"method": "r²SCAN", "program": "our DFT code", "energy_above_hull_meV_per_atom": 0, "magnetic_order_without_4f_moments": "none"}, "notes_on_the_results": {"notes": ["The second strongest line, at 347 cm⁻¹, is 96% as strong as the strongest, so a small error could make them change places.", "The Born charges, as means over directions and each element's atoms, are 3.59 for Er, −2.00 for O and 0.41 for H. A line's dipole needn't follow from the mean Born charges, since their principal values run from −2.79 to −1.22 for O.", "The polar mode at 122 cm⁻¹ is so soft that a small error in the forces would move it far."]}, "run_times": {"this_property": ["Our DFT code, r²SCAN DFPT Γ-point phonons, permittivity and Born charges with their ground state (8 atoms, 96 k-points, 128-point k-mesh for the field's response in a reduced basis, 384-point k-mesh for the sum of the electric susceptibility): 84 s on 16 vCPUs (AMD EPYC)."]}}